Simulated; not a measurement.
{"formula": "KN3", "space_group": "I4/mcm", "property": "the electronic and static permittivities, Born charges and optical vibrations at Γ", "method": {"name": "the dielectric response, starting from the crystal as relaxed in revPBE", "program": "our DFT code", "run_in": "revPBE", "as_run": ["Our DFT code calculated the response to a field and the vibrations at Γ by perturbation theory in revPBE, for the relaxed crystal."], "by_quantity": ["birefringence: revPBE, of the electrons alone, at long wavelengths; in size", "refractive index: revPBE, of the electrons alone, at long wavelengths"], "in_general": "Perturbation theory gives the electronic permittivity and, except in most magnets, the Born charges. Where it can't take the ground state's functional, another stands in. Harmonic vibrations give the ions' part. Against measurements, r²SCAN's electronic permittivity was typically 5% off (HSE06's 2%), at worst 31% high or 66% low, and the top frequency 3%. Across 120 crystals, r²SCAN's static permittivity was typically 4% off below 20, and 21% above. Our DFT code gives the electrons' response and force constants. A repeat uses VASP. Our own scripts take slopes where runs give only forces or Berry phases, impose symmetry and sum rules, find the modes, and apply Gonze and Lee's formulas."}, "notes": ["Our DFT code calculated the response to a field and the vibrations at Γ by perturbation theory in revPBE, for the relaxed crystal."], "values": {"electronic_permittivity": 2.32, "static_permittivity": 8.0, "refractive_index": 1.524, "birefringence": 0.209, "lowest_optical_vibration_at_Γ_in_cm⁻¹": 76, "highest_vibration_at_Γ_without_the_longitudinal_shift_in_cm⁻¹": 2041, "highest_vibration_at_Γ_with_the_longitudinal_shift_in_cm⁻¹": 2091}, "structure": {"cell": {"a": 6.382, "c": 7.532}, "sites": [["K", "4a", 0, 0, 0.25], ["N", "4d", 0, 0.5, 0], ["N", "8h", 0.1318, 0.6318, 0]], "relaxed_in": "revPBE", "starting_structure": "a measured one from the Crystallography Open Database"}, "notes_on_the_results": {"notes": ["Electronic permittivity ε∞, with the ions held: 2.53 in the plane of a and b and 1.91 along c, with a mean of 2.32. Well below the gap and above the vibrations, the mean gives a refractive index of 1.524, and the birefringence is 0.209, with the lower index for a field along c.", "Born charges in e, as means over directions: K +1.22, N1 +1.08 (principal values −0.15, −0.11 and +3.51), N2 −1.15 (principal values −2.37, −0.58 and −0.51).", "Static permittivity, with the ions free and the cell held: 8.26 in the plane of a and b and 7.58 along c, with a mean of 8.03. Of the 5.71 that the ions add to the mean, 3.71 comes from the vibration at 96 cm⁻¹ (kinetic energy 51% K and 49% N) and 1.89 from that at 87 cm⁻¹ (52% K and 48% N). The polar vibrations' mean frequency, weighted by what each adds and taken over inverse squares, is 94 cm⁻¹.", "Optical vibrations at Γ, without the longitudinal shift, in cm⁻¹: 76, 80 (×2), 87*, 96* (×2), 114, 118, 124 (×2), 130* (×2), 172, 633*, 637, 638* (×2), 1312, 1314, 2041* (×2). Those marked * are infrared-active. The lowest one's kinetic energy is 100% N, and the highest one's 100% N. With the field that a long polar wave brings, the highest frequency in any direction is 2091 cm⁻¹."]}, "run_times": {"this_calculation": ["Our DFT code, revPBE DFPT Γ-point phonons, permittivity and Born charges with their ground state (8 atoms, 75 k-points): 31 s on 4 vCPUs (AMD EPYC)."]}}